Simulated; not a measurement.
{"formula": "Si7C", "space_group": "P-43m", "property": "Seebeck coefficient against doping and temperature", "of": {"carriers": "electrons"}, "method": {"name": "Boltzmann equation at a constant relaxation time, on r²SCAN's bands with spin–orbit coupling", "program": "The DFT code and BoltzTraP2 26.3.1", "known_error": "In our tests on six undoped semimetals at 300 K, it had the wrong sign in four, and missed the measured coefficients by 9 to 177 μV/K. In later tests with the DFT code on ScAs and WSi₂, whose bands overlap by over 1 eV, it had the right signs, and missed their small coefficients by up to 7 μV/K. Our only test on a doped crystal whose bands overlap by over 0.1 eV in r²SCAN was Cu₃SbSe₄, which is really a semiconductor, and there it missed measured coefficients by up to 340 μV/K."}, "notes": ["BoltzTraP2 interpolated the bands from 343 k-points that symmetry leaves distinct, and misses further points near the edges by about 1 meV.", "Each mass is that of one parabolic band with as many electrons and the same conductivity or Seebeck coefficient. Those are of the electrons alone, and count the undoped crystal's own among them.", "While one sign of carrier conducts, the coefficient depends on how the relaxation time changes with energy, and not on its length. The second set of values has scattering in proportion to the density of states, which in doped crystals missed measurements by more, nearly always falling short, and sometimes had the wrong sign. Among undoped semimetals it had the measured sign in CoSi, NbP, NbAs, TaAs and ScAs, but on r²SCAN's bands not in Fe₂VAl.", "Doping only moves the Fermi level in the static crystal's bands, which is crude at 10²¹ per cm³. Phonon drag and polarons are left out, and whether the crystal can be so doped or so heated isn't calculated."], "caution": "Some of these results are doubtful; see the notes after them.", "values": {"net_doping_per_cm3": [1e+18, 1e+19, 1e+20, 1e+21], "seebeck_coefficient_microvolt_per_K": {"300 K": [38, 33, -30, -26], "600 K": [49, 42, -32, -53], "900 K": [53, 47, -15, -78]}, "seebeck_coefficient_with_scattering_by_density_of_states_microvolt_per_K": {"300 K": [-61, -65, -13, -3], "600 K": [-57, -56, -20, -4], "900 K": [-36, -35, -18, -1]}, "conductivity_over_relaxation_time_1e18_per_ohm_m_s": {"300 K": [8.9, 8.6, 10, 50], "600 K": [11, 11, 12, 50], "900 K": [15, 15, 15, 50]}, "undoped_seebeck_coefficient_microvolt_per_K": {"300 K": 39, "600 K": 50, "900 K": 53}, "undoped_seebeck_coefficient_with_scattering_by_density_of_states_microvolt_per_K": {"300 K": -61, "600 K": -57, "900 K": -36}, "undoped_conductivity_over_relaxation_time_1e18_per_ohm_m_s": {"300 K": 8.9, "600 K": 11, "900 K": 15}, "undoped_carriers_of_each_sign_per_cm3": {"300 K": 4.8e+19, "600 K": 6.4e+19, "900 K": 9.4e+19}, "fermi_level_above_the_conduction_band_bottom_eV": {"300 K": [0.2, 0.21, 0.32, 0.71], "600 K": [0.23, 0.24, 0.32, 0.7], "900 K": [0.26, 0.26, 0.32, 0.68]}, "conductivity_mass_in_electron_masses": {"300 K": [0.26, 0.26, 0.28, 0.56], "600 K": [0.28, 0.28, 0.3, 0.56], "900 K": [0.32, 0.32, 0.34, 0.57]}, "seebeck_mass_in_electron_masses": {"300 K": [0.23, 0.23, 0.25, 0.88], "600 K": [0.25, 0.25, 0.29, 0.89], "900 K": [0.31, 0.32, 0.36, 0.91]}, "highest_power_factor_over_relaxation_time_1e10_W_per_m_K2_s": {"300 K": 3.5, "600 K": 14, "900 K": 30}, "doping_at_that_power_factor_per_cm3": {"300 K": 1e+21, "600 K": 1e+21, "900 K": 1e+21}, "seebeck_coefficient_at_that_power_factor_microvolt_per_K": {"300 K": -26, "600 K": -53, "900 K": -78}, "overlap_of_these_bands_eV": 0.26}, "structure": {"cell": {"a": 5.172}, "sites": [["Si", "3c", 0, 0.5, 0.5], ["Si", "4e", 0.2249, 0.2249, 0.2249], ["C", "1a", 0, 0, 0]], "relaxed_in": "r²SCAN", "starting_structure": "an ordered model of a disordered alloy, made by putting other elements into a structure from the Materials Project or the Crystallography Open Database and relaxing it with the learned potential PET-OMat"}, "ground_state": {"method": "r²SCAN", "program": "dft", "energy_above_hull_meV_per_atom": 261, "magnetic_order": "none"}, "notes_on_the_results": {"notes": ["The undoped crystal's own electrons and holes change the coefficient by 10 μV/K or more up to 10¹⁹ per cm³ at 300 K, up to 10²⁰ at 600 K and up to 10²⁰ at 900 K, and the second set's often at heavier doping and lower temperature too. Those values, of which some even have their sign reversed, hang on the overlap, and on giving electrons and holes the same relaxation time. r²SCAN can close a real gap. HSE06 gives these bands a gap of 0.20 eV.", "The bands have an overlap of 0.26 eV, against an overlap of 0.25 eV without spin–orbit coupling. A narrow gap or an overlap can change much with the method, and these results with it.", "Within 0.3 eV of their bottom, the conduction bands have minima at R (one valley). Valleys with a barrier of under 15 meV between them count as one.", "If the real crystal has a gap, even HSE06 may leave it too narrow or closed, since the structure was relaxed without one, which can move the bonds that set it.", "The undoped values hang on the overlap, and the coefficient above all on the assumption that electrons and holes have the same relaxation time. At 300, 600 and 900 K the two sets disagree even in its sign, so the bands alone don't settle it.", "The highest power factor is sought among the dopings of 10¹⁷ to 10²¹ per cm³ that give the coefficient the carriers' own sign, and leave the Fermi level within 0.5 eV of the overlap. At 300, 600 and 900 K it is still rising at one of those limits. At 300, 600 and 900 K its coefficient is under 100 μV/K in size, so the carriers' own conduction of heat would leave a poor thermoelectric."]}, "run_times": {"this_property": ["r²SCAN+SOC single point with band energies, 4 runs (8 atoms, 500 k-points): from 10 s (bands at 20 k-points) to 13 s (bands at 134 k-points) on 16 vCPUs (AMD EPYC), summing to 46 s.", "BoltzTraP2, band interpolation and Boltzmann transport (8 atoms, 22 bands, 343 irreducible k-points): 18 s on 4 vCPUs (Intel Xeon).", "BoltzTraP2, band interpolation and search for valleys (8 atoms, 22 bands, 343 irreducible k-points): 16 s on 4 vCPUs (Intel Xeon).", "Together these used 15 vCPU-minutes."]}}